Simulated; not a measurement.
{"title": "GeH₄(g) → GeH₃* + H*, at the two atoms of one dimer (bare Si and bare As) on Si(001)-2×1", "sort": "dissociative adsorption", "process": "epitaxy on Si from the vapour, or its doping, pretreatment or contamination", "equation": "GeH₄(g) → GeH₃* + H*", "surface": "Si(001)-2×1: rows of dimers, eight to a cell. It is clean. The site is the two atoms of one dimer (Si and As), which are bare. In the equation, * marks a group on the surface.", "molecules": ["germane"], "series": [{"series": "dissociative adsorption, as the site's atoms change (reaction: GeH₄(g) → GeH₃* + H*; crystal: Si; face: (001)-2×1; cover of the other sites: none; site: the two atoms of one dimer)", "what_changes": "the site's atoms", "here": "at the two atoms of one dimer (bare Si and bare As)"}, {"series": "dissociative adsorption, as the reaction changes (crystal: Si; face: (001)-2×1; cover of the other sites: none; at the two atoms of one dimer (bare Si and bare As))", "what_changes": "the reaction", "here": "GeH₄(g) → GeH₃* + H*"}], "method": {"slab": "The slab has 7 atomic layers, and was built at the bulk's r²SCAN+rVV10 lattice constants. Its lowest two layers are held, as is the underside's ending of H. The top's reconstruction and cover were chosen, and weren't tested against others. For this record DFT relaxed all but the 64 held atoms of the slab's 144 (Si₁₁₁AsH₃₂), in a periodic cell of 15.37 by 15.37 Å at 90° (2.36 nm²) that is 25 Å high.", "dft": "Plane-wave PAW DFT in our DFT code, with a cutoff of 510 eV (around which the plane waves fade out), the single k-point (0.25, 0.25), Gaussian smearing of 0.02 eV and a dipole correction. Each gas is one molecule in a box, at the same cutoff. Structures were converged on r²SCAN+rVV10's own forces, to 0.03 eV/Å unless a doubt says otherwise, by our optimiser, in which a learned potential only chooses the next point. Each energy is then a single point with a search for lower electronic states, magnetic ones included. The values in HSE06-D3(BJ), rev-vdW-DF2 and RPBE are such single points on r²SCAN+rVV10's structures, and not those methods' own minima or saddles. RPBE has no dispersion term, so can put a state that dispersion binds, as it does a large adsorbed molecule, far too high.", "search": "Paths were searched with the potential PET-MAD (PET-MAD-S 1.6, learned from r²SCAN without spin), with D3(BJ) added. From 2 choices of reacting atoms it relaxed 307 poses with the bonds half made, tried to climb from 35 of them to saddles, and drove the bonds from 46 other starts, and found 32 paths, repeats included. The choices were of these sorts: GeH₃ goes to the Si atom and H to the As atom; GeH₃ goes to the As atom and H to the Si atom. Some of those tries were on this slab with its other bare atoms of group IV capped by H, since the potential can let them catch the fragments. A saddle from there was only a first guess on the bare slab. 3 of the lowest paths were then tried in DFT. The record gives one that runs downhill from the gas if there is one, and otherwise the lowest, preferring those without side reactions. Each saddle has a negative curvature in DFT, and was followed down on both sides. A lower path, or another reaction altogether, may exist. Any barrier between the gas and the path's start wasn't searched for in DFT.", "zero_point_terms": "They are harmonic, from the vibrations of 11 atoms at and around the reacting bonds, with all the others held. Each is for r²SCAN+rVV10's own states, and needn't suit a method whose value is between others.", "warnings": "The optimiser's points go through the program's interface for dynamics, which can warn of a trajectory's energy whenever the search jumps to an unrelated structure. A real change of electronic state at a given structure shows against its single point, and is then listed as a doubt."}, "known_errors": ["This sort of step missed our check against measurements. Against 3 measured activation energies of hydrides' and HCl's sticking on Si(001) and Ge(001), with zero-point terms added and the lowest of our mechanisms for each, r²SCAN+rVV10 was off by 0.33 eV on average (98% of their mean size), and too low in each. On the same structures the error was 0.26 eV (77%) in HSE06-D3(BJ), 0.21 eV (62%) in rev-vdW-DF2, 0.19 eV (57%) in RPBE. An apparent activation energy of sticking is only a rough measure of the saddle's energy from the gas.", "In 94 random steps of this kind, a second search with two to four times the tries found a path more than 0.1 eV lower, or one with no barrier, in 6, where barriers averaged 1.0 eV. Six slower ones hadn't ended, and neither search can find a mechanism that wasn't among its routes.", "On our structures, mostly of non-metals, VASP's single points repeated 133 of r²SCAN+rVV10's barriers to 0.008 eV on average (1% of their mean size), and 159 reaction energies to 0.012 eV (1%). A finer k-mesh moved such values by under 0.01 eV on average (under 1%), and by 0.17 eV at most.", "Energies are electronic ones, extrapolated to no smearing, with no zero-point, thermal or entropy terms and no spin–orbit coupling. They hold for this slab and coverage, and the slab's size wasn't varied for this case."], "doubts": ["Some of these results are doubtful; see the notes after them."], "reacting_bonds": {"site_and_mechanism": "GeH₃ goes to the Si atom and H to the As atom", "bonds_to_form": ["Ge145–Si11", "H146–As12"], "bonds_to_break": ["Ge145–H146"]}, "outcome": "One saddle was found on the path.", "values": [{"quantity": "barrier", "definition": "The energy of the saddle less that of the path's start.", "eV": {"r²SCAN+rVV10": 0.86, "HSE06-D3(BJ)": 0.8, "rev-vdW-DF2": 0.78, "RPBE": 0.93}, "agreement": "The slab's 3 methods with dispersion span 0.08 eV, or 9% of r²SCAN+rVV10's value.", "zero_point_term_to_add_eV": {"r²SCAN+rVV10": -0.08}}, {"quantity": "saddle's energy from the gas", "definition": "The energy of the saddle less that of the reactants apart. It's negative where the saddle lies below the gas's level.", "eV": {"r²SCAN+rVV10": 0.77, "HSE06-D3(BJ)": 0.71, "rev-vdW-DF2": 0.61, "RPBE": 1.07}, "agreement": "The slab's 3 methods with dispersion agree on the sign, and span 0.16 eV, or 21% of r²SCAN+rVV10's value. RPBE, without dispersion, has the same sign as r²SCAN+rVV10.", "zero_point_term_to_add_eV": {"r²SCAN+rVV10": -0.09}}, {"quantity": "reverse barrier, with further reactions", "definition": "The energy of the saddle less that of the path's end. It isn't that of the equation as written, since other bonds have changed too (in the path's end, Si11–H148 formed).", "eV": {"r²SCAN+rVV10": 0.58, "HSE06-D3(BJ)": 0.63, "rev-vdW-DF2": 0.53, "RPBE": 0.48}, "agreement": "The slab's 3 methods with dispersion span 0.10 eV, or 17% of r²SCAN+rVV10's value.", "zero_point_term_to_add_eV": {"r²SCAN+rVV10": -0.08}}, {"quantity": "largest rise", "definition": "Each method's own largest rise from one state to a later one, between the reactants and the products, among the states that it calculated. In r²SCAN+rVV10 it's from the path's start to the saddle.", "eV": {"r²SCAN+rVV10": 0.86, "HSE06-D3(BJ)": 0.8, "rev-vdW-DF2": 0.78, "RPBE": 1.07}, "agreement": "The slab's 3 methods with dispersion span 0.08 eV, or 9% of r²SCAN+rVV10's value.", "zero_point_term_to_add_eV": {"r²SCAN+rVV10": -0.08}}, {"quantity": "adsorption energy", "definition": "The energy of the path's start less that of the reactants apart. It's negative where the gas binds, before it reacts. Only places near the reacting sites were searched.", "eV": {"r²SCAN+rVV10": -0.09, "HSE06-D3(BJ)": -0.09, "rev-vdW-DF2": -0.16, "RPBE": 0.15}, "agreement": "The slab's 3 methods with dispersion agree on the sign, and span 0.07 eV. RPBE, without dispersion, has the opposite sign to r²SCAN+rVV10.", "zero_point_term_to_add_eV": {"r²SCAN+rVV10": -0.01}}, {"quantity": "reaction energy, with further reactions", "definition": "The energy of the path's end less that of the reactants apart. It's negative where the step releases energy. The product is the minimum in which this path ends, and may not be the lowest. It isn't that of the equation as written, since other bonds have changed too (in the path's end, Si11–H148 formed).", "eV": {"r²SCAN+rVV10": 0.18, "HSE06-D3(BJ)": 0.08, "rev-vdW-DF2": 0.08, "RPBE": 0.59}, "agreement": "The slab's 3 methods with dispersion agree on the sign, and span 0.10 eV, or 56% of r²SCAN+rVV10's value. RPBE, without dispersion, has the same sign as r²SCAN+rVV10.", "zero_point_term_to_add_eV": {"r²SCAN+rVV10": -0.01}}, {"quantity": "reaction energy to the lowest product found", "definition": "The same equation's energy, to the lowest product of a separate search over sites and conformers, which a learned potential proposed and DFT relaxed. No path to that product was calculated. This case's series take this value. Its route or site, before it relaxed: GeH₃ goes to the As atom and H to the Si atom. In it Si11 is bonded to H146, Si27, Si23 and As12; As12 is bonded to Si24, Ge145, Si28 and Si11; Ge145 is bonded to H149, H147, H148 and As12; H146 is bonded to Si11.", "eV": {"r²SCAN+rVV10": -1.36, "HSE06-D3(BJ)": -1.47, "rev-vdW-DF2": -1.27, "RPBE": -0.79}, "agreement": "The slab's 3 methods with dispersion agree on the sign, and span 0.20 eV, or 15% of r²SCAN+rVV10's value. RPBE, without dispersion, has the same sign as r²SCAN+rVV10."}], "rate_constants": {"about": "log₁₀ of rates in s⁻¹ over one saddle at one site, by harmonic transition-state theory. Each takes its method's energies, and r²SCAN+rVV10's quantum vibrations of the atoms that the zero-point terms cover, with those under 50 cm⁻¹ raised to that. The spread is that of the methods with dispersion. It isn't the whole error, since tunnelling, other paths, anharmonic motion and the other atoms' entropy are left out. None is given where a barrier is too low for the theory, or from a molecule that the method binds by under 3kT. They haven't been checked against measurements, and aren't rates of growth or etching.", "tables": [{"of": "From the gas over the saddle. It's for a free site and an ideal gas at 1 Torr, and holds while adsorbed molecules mostly desorb again. None is given where they would mostly fill the site.", "rates": [{"celsius": 400, "log10_per_second": {"r²SCAN+rVV10": -2.3, "HSE06-D3(BJ)": -1.9, "rev-vdW-DF2": -1.1, "RPBE": -4.6}, "spread_in_decades": 1.2}, {"celsius": 600, "log10_per_second": {"r²SCAN+rVV10": -0.9, "HSE06-D3(BJ)": -0.6, "rev-vdW-DF2": 0.0, "RPBE": -2.7}, "spread_in_decades": 0.9}, {"celsius": 800, "log10_per_second": {"r²SCAN+rVV10": 0.0, "HSE06-D3(BJ)": 0.3, "rev-vdW-DF2": 0.7, "RPBE": -1.4}, "spread_in_decades": 0.7}, {"celsius": 1000, "log10_per_second": {"r²SCAN+rVV10": 0.6, "HSE06-D3(BJ)": 0.9, "rev-vdW-DF2": 1.3, "RPBE": -0.6}, "spread_in_decades": 0.7}]}]}, "notes": ["HSE06-D3(BJ)'s values are less sure, since the program warned of the surface before the step, the path's start, the saddle and the path's end (dispersion reference change, gap may close)."], "states": {"about": "All of these are r²SCAN+rVV10's, unless a key names another method. An atom's number is its place in the cell, and a bonded neighbour is any atom within about 1.3 times the sum of the covalent radii, which at a saddle can be a mere contact. Energies count from the surface before the step, with any arriving gas far away. An imaginary wavenumber is from DFT's curvature along a direction that the optimiser's model gave, so its size is a lower limit. Stiff vibrations are the harmonic ones above 1300 cm⁻¹, of the atoms around the reacting bonds alone. Bader's charges are left out where their basins were doubtful, and on a slab with covalent bonds between like atoms, where their signs can mislead. Löwdin's are on another scale, and are too positive by the electrons that their orbitals miss, as their mean shows. Atoms' moments are Hirshfeld's. A slab's gap and edges are those of the whole thin slab at its k-points, surface states and underside included, so they aren't the material's own. Those points omit Γ, so they can overstate even the slab's gap, and serve only to compare states. Where a molecule has no bound empty level, its LUMO is a state of its box. The dipole is the whole cell's, and is positive where its positive end is on top.", "in_order": [{"state": "the surface before the step", "is": "a minimum", "bonded_neighbours_Å": {"Si11": "Si23 2.35, Si27 2.35, As12 2.42", "As12": "Si11 2.42, Si28 2.43, Si24 2.43"}, "loewdin_charges_e": {"Si11": 0.14, "As12": -0.1, "mean of all atoms": 0.04}, "moments_muB": {"cell": 1.0, "Si11": 0.56}, "gap_eV": {"r²SCAN+rVV10": 0.6, "HSE06-D3(BJ)": 0.96}, "band_edges_from_the_vacuum_eV": {"r²SCAN+rVV10": {"highest_filled": -5.32, "lowest_empty": -4.72}, "HSE06-D3(BJ)": {"highest_filled": -5.47, "lowest_empty": -4.52}}, "dipole_e_Å": -0.32}, {"state": "the arriving gas", "is": "a molecule of GeH₄", "lengths_Å": {"Ge145–H146": 1.52}, "stiff_vibrations_per_cm": [2165, 2175, 2176, 2176], "bonded_neighbours_Å": {"Ge145": "H146 1.52, H149 1.52, H148 1.52, H147 1.52", "H146": "Ge145 1.52"}, "loewdin_charges_e": {"Ge145": 0.39, "H146": -0.04, "mean of all atoms": 0.04}, "homo_lumo_gap_eV": {"r²SCAN+rVV10": 8.5, "HSE06-D3(BJ)": 8.66}}, {"state": "the path's start", "is": "a minimum", "energy_eV": -0.09, "lengths_Å": {"Ge145–Si11": 3.4, "H146–As12": 3.96, "Ge145–H146": 1.51}, "stiff_vibrations_per_cm": [1610, 2166, 2197, 2208], "bonded_neighbours_Å": {"Si11": "H148 1.83, Si27 2.33, Si23 2.34, As12 2.40", "As12": "Si11 2.40, Si28 2.43, Si24 2.43", "Ge145": "H146 1.51, H147 1.52, H149 1.52, H148 1.61", "H146": "Ge145 1.51"}, "loewdin_charges_e": {"Si11": 0.28, "As12": -0.12, "Ge145": 0.49, "H146": 0.0, "mean of all atoms": 0.04}, "moments_muB": {"cell": -1.0, "Si7": -0.17, "Si15": -0.13, "Si11": -0.11}, "gap_eV": {"r²SCAN+rVV10": 0.14, "HSE06-D3(BJ)": 0.26}, "dipole_e_Å": 0.12, "other_bonds_since_the_reactants": "Si11–H148 formed"}, {"state": "the saddle", "is": "a saddle", "energy_eV": 0.77, "lengths_Å": {"Ge145–Si11": 3.1, "H146–As12": 1.7, "Ge145–H146": 1.94}, "angles_deg": {"H146–Ge145–Si11": 63, "Ge145–H146–As12": 137}, "imaginary_wavenumber_per_cm": 462, "stiff_vibrations_per_cm": [1758, 1935, 1982], "bonded_neighbours_Å": {"Si11": "H148 1.58, Si27 2.34, Si23 2.34, As12 2.41", "As12": "H146 1.70, Si11 2.41, Si28 2.43, Si24 2.43", "Ge145": "H147 1.56, H149 1.57, H148 1.83, H146 1.94", "H146": "As12 1.70, Ge145 1.94"}, "loewdin_charges_e": {"Si11": 0.32, "As12": 0.03, "Ge145": 0.21, "H146": 0.05, "mean of all atoms": 0.04}, "moments_muB": {"cell": -1.0, "Si7": -0.17, "Si4": -0.15, "Si15": -0.12}, "gap_eV": {"r²SCAN+rVV10": 0.12, "HSE06-D3(BJ)": 0.2}, "dipole_e_Å": -0.13, "other_bonds_since_the_reactants": "Si11–H148 formed, and Ge145–H148 parted"}, {"state": "the path's end", "is": "a minimum", "energy_eV": 0.18, "lengths_Å": {"Ge145–Si11": 2.65, "H146–As12": 1.51, "Ge145–H146": 4.3}, "stiff_vibrations_per_cm": [1575, 1746, 1911, 2171], "bonded_neighbours_Å": {"Si11": "H148 1.71, Si23 2.35, Si27 2.36, As12 2.51, Ge145 2.65", "As12": "H146 1.51, Si28 2.42, Si24 2.42, Si11 2.51", "Ge145": "H147 1.58, H149 1.63, H148 1.69, Si11 2.65", "H146": "As12 1.51"}, "loewdin_charges_e": {"Si11": 0.35, "As12": 0.11, "Ge145": 0.17, "H146": 0.05, "mean of all atoms": 0.04}, "moments_muB": {"cell": -1.0, "Si4": -0.15, "Si7": -0.14, "Si15": -0.14}, "gap_eV": {"r²SCAN+rVV10": 0.13, "HSE06-D3(BJ)": 0.21}, "dipole_e_Å": -0.1, "other_bonds_since_the_reactants": "Si11–H148 formed"}]}, "structures": {"about": "Positions in Å of the reacting groups and the atoms that hold them, with the vacuum along +z. The slab is periodic in its plane, so two bonded atoms may be printed a cell apart. The minima and saddles are r²SCAN+rVV10's.", "the path's start": "Si11 8.62 7.68 14.69; As12 10.97 7.69 15.17; Si23 7.78 5.73 13.74; Si24 11.39 5.73 13.78; Si27 7.78 9.64 13.73; Si28 11.39 9.64 13.78; Ge145 7.69 8.08 17.94; H146 9.05 8.12 18.60; H147 7.01 9.43 17.89; H148 7.97 7.70 16.40; H149 6.79 6.98 18.47", "the saddle": "Si11 8.51 7.69 14.78; As12 10.91 7.68 14.93; Si23 7.78 5.73 13.72; Si24 11.40 5.62 13.74; Si27 7.78 9.65 13.72; Si28 11.40 9.75 13.74; Ge145 9.14 8.11 17.79; H146 10.63 7.72 16.61; H147 8.74 9.60 17.53; H148 8.17 7.61 16.32; H149 7.89 7.63 18.60", "the path's end": "Si11 8.30 7.68 14.96; As12 10.81 7.69 14.84; Si23 7.79 5.75 13.71; Si24 11.40 5.62 13.73; Si27 7.80 9.62 13.71; Si28 11.40 9.76 13.73; Ge145 7.13 7.73 17.34; H146 11.30 7.69 16.27; H147 7.63 9.21 17.11; H148 8.52 7.17 16.57; H149 6.54 7.69 15.82"}, "notes_on_the_results": {"doubts": ["At the path's end one of a fragment's own H atoms bridges to its site. The equation's product has no such bridge, and the way on to it wasn't calculated.", "The program warned of the lowest product in HSE06-D3(BJ) (dispersion reference change, gap may close).", "By the path's end, Si11–H148 formed too. The equation doesn't show that, and the energies include it."]}, "run_times": ["relaxations with the learned potential PET-MAD and D3(BJ) (144 atoms): 69 s on 8 vCPUs (AMD EPYC).", "r²SCAN+rVV10 relaxation in our DFT code, with the learned potential PET-MAD choosing the steps, 8 runs (144 to 149 atoms): 276 to 1,118 s each on 16 vCPUs (AMD EPYC).", "r²SCAN+rVV10 single point in our DFT code, with a search for lower electronic states, 11 runs (144 to 149 atoms): 174 to 706 s each on 16 vCPUs (AMD EPYC, Intel Xeon).", "search for the step's paths with the learned potential PET-MAD and D3(BJ), 3 runs (149 to 163 atoms): 1,673 to 7,803 s each on 16 vCPUs (AMD EPYC).", "r²SCAN+rVV10 relaxation of a molecule in our DFT code, with the learned potential PET-MAD choosing the steps (5 atoms): 18 s on 8 vCPUs (AMD EPYC).", "r²SCAN+rVV10 single point of a molecule in our DFT code, with a search for lower electronic states (5 atoms): 19 s on 8 vCPUs (AMD EPYC).", "r²SCAN+rVV10 search for saddles and their ends in our DFT code, with the learned potential PET-MAD choosing the steps (149 atoms): 9,425 s on 16 vCPUs (AMD EPYC).", "rev-vdW-DF2 single point of a molecule in our DFT code, with a search for lower electronic states (5 atoms): 11 s on 8 vCPUs (AMD EPYC).", "RPBE single point of a molecule in our DFT code, with a search for lower electronic states (5 atoms): 6 s on 8 vCPUs (AMD EPYC).", "HSE06-D3(BJ) single point of a molecule in our DFT code, with a search for lower electronic states (5 atoms): 16 s on 8 vCPUs (AMD EPYC).", "rev-vdW-DF2 single point in our DFT code, with a search for lower electronic states, 2 runs (144 to 149 atoms): 156 to 184 s each on 16 vCPUs (AMD EPYC).", "RPBE single point in our DFT code, with a search for lower electronic states, 2 runs (144 to 149 atoms): 97 to 105 s each on 16 vCPUs (AMD EPYC).", "HSE06-D3(BJ) single point in our DFT code, with a search for lower electronic states, 2 runs (144 to 149 atoms): 25 s each on one H200.", "rev-vdW-DF2 single points on 3 structures in our DFT code, with a search for lower electronic states (149 atoms): 724 s on 16 vCPUs (AMD EPYC).", "RPBE single points on 3 structures in our DFT code, with a search for lower electronic states (149 atoms): 1,237 s on 16 vCPUs (Intel Xeon).", "HSE06-D3(BJ) single points on 3 structures in our DFT code, with a search for lower electronic states (149 atoms): 64 s on one H200.", "r²SCAN+rVV10 force constants by finite differences in our DFT code, 4 runs (144 to 149 atoms): 960 to 2,682 s each on 16 vCPUs (AMD EPYC).", "r²SCAN+rVV10 force constants by finite differences in our DFT code (5 atoms): 53 s on 8 vCPUs (AMD EPYC).", "search for the lowest product with the learned potential PET-MAD and D3(BJ) (149 atoms): 371 s on 16 vCPUs (AMD EPYC)."]}